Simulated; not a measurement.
{"formula": "InAlAs2", "space_group": "P-4m2", "property": "point defect", "of": {"defect": "In on Al's site"}, "method": {"name": "HSE06 supercell at one k-point, with the atoms held where r²SCAN+rVV10 left them after a search in PBEsol, and corrected for its size", "program": "VASP 6.6.1, with our DFT code for the band gap and the permittivities, and pydefect 0.10.1 for the correction", "known_error": "This sort of defect wasn't checked systematically, but donors' levels deeper than 0.1 eV were 0.3 eV from measured ones on average, and anion vacancies' 0.5 eV."}, "notes": ["Charges from +2 to −2 were calculated, in a supercell of 48 atoms whose images lie 11.0 Å apart. There, at one mean-value k-point, away from Γ, VASP relaxed 16 defect structures with PBEsol, and then, with r²SCAN+rVV10, the best at each charge that the defect held. A relaxation stops, often at its first step in the second functional, once it is predicted to gain under 4 meV more in the first or 8 meV in the second, and that gain is counted. One that runs out of steps may have up to 50 meV left. The size correction (after Kumagai and Oba) uses a static permittivity of 12.1 to 12.3 by axis.", "An electron that might trap itself beside it wasn't sought. Only the nearest neighbours are listed, so longer bonds may be left out.", "The remaining notes are on the crystal's structure and ground state.", "The gap in r²SCAN+rVV10 is typically 20 to 30% too narrow, by our tests."], "caution": "The crystal's structure or ground state is in some doubt; see the notes after the results.", "structure": {"cell": {"a": 4.144, "c": 5.875}, "sites": [["In", "1a", 0, 0, 0], ["Al", "1c", 0.5, 0.5, 0.5], ["As", "2g", 0, 0.5, 0.2714]], "relaxed_in": "r²SCAN+rVV10", "starting_structure": "a calculated one, made by putting other elements into a structure from the Materials Project or the Crystallography Open Database and relaxing it with the learned potential PET-OMat"}, "values": {"host_band_gap_eV": 1.53, "stable_charges": [0], "transition_levels": []}, "ground_state": {"method": "r²SCAN+rVV10", "program": "our DFT code", "energy_above_hull_meV_per_atom": 12, "magnetic_order": "none"}, "notes_on_the_results": {"notes": ["VASP then ran HSE06 on two of the defect's structures and on the perfect cell, with the atoms held. Those are the states that were stable in r²SCAN or might become so, and the hybrid hasn't tested any other charge. The valence-band top is the perfect cell's highest level, moved by r²SCAN's step from its k-point to the true top, and the gap of 1.5 eV is HSE06's by our DFT code.", "The defect is neutral at every Fermi level, with no level found in the gap. No positive state was found to be stable in the gap (though the crossing (+1/0) lies only 0.35 eV inside the valence band). No negative state was found to be stable in the gap.", "Counting from the valence-band top, the study from r²SCAN+rVV10's energies, in the same gap, has no level in the gap.", "At a charge of 0, it has 4 As at 2.62 Å, where Al had 4 As at 2.47 Å.", "The remaining notes are on the crystal's structure and ground state.", "Another structure of this formula, one from Alexandria in space group I-42d, lies 12 meV per atom below the crystal."]}, "run_times": {"this_property": ["Our DFT code, r²SCAN single point, 2 runs (4 atoms): 4 s (96 k-points) and 5 s (392 k-points) on 4 vCPUs (AMD EPYC).", "Our DFT code, r²SCAN single point with band energies, 3 runs (4 atoms): from 3 s (96 k-points, bands at 14 k-points) to 5 s (96 k-points, bands at 78 k-points) on 4 vCPUs (AMD EPYC), summing to 12 s.", "Our DFT code, HSE06 single point with band energies (4 atoms, 245 k-points, bands at 4 k-points): 38 s on 16 vCPUs (AMD EPYC).", "Our DFT code, r²SCAN DFPT Γ-point phonons, permittivity and Born charges with their ground state (4 atoms, 216 k-points, 1,000-point k-mesh for the density and further k-points of its own for the field's response): 79 s on 4 vCPUs (Intel Xeon 6975P-C).", "pydefect, finite-size charge corrections, 16 runs: 2 to 4 s each on 4 vCPUs (AMD EPYC), summing to 44 s.", "Its runs, timed or not, include those on the perfect crystal, and the semilocal search for the defect's structures."]}}